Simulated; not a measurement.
{"formula": "Ca2MgIn", "space_group": "Fm-3m", "property": "plasma frequency and Fermi velocity", "method": {"name": "r²SCAN", "program": "The DFT code and BoltzTraP2 26.3.1", "known_error": "In our tests on 28 metals, its plasma frequencies missed the measured ones by 13% in the median and were mostly too high, most of all in the magnets Fe and FeSn, at 1.7 and 2.6 times the measured."}, "notes": ["BoltzTraP2 interpolated the bands from 413 irreducible k-points. The sums over the Fermi surface are at 300 K, without spin–orbit coupling. The plasma frequency is Drude's, unscreened. All electrons are taken to have one mean free path λ, which isn't calculated. Correlations that make electrons heavier are left out."], "structure": {"cell": {"a": 7.743}, "sites": [["Ca", "8c", 0.25, 0.25, 0.25], ["Mg", "4a", 0, 0, 0], ["In", "4b", 0.5, 0.5, 0.5]], "relaxed_in": "r²SCAN", "starting_structure": "a calculated one from the Materials Project"}, "values": {"plasma_frequency_eV": 4.66, "rms_fermi_velocity_1e5_m_per_s": 7.41, "resistivity_times_mean_free_path_1e-16_ohm_m2": 16.9}, "ground_state": {"method": "r²SCAN", "program": "dft", "energy_above_hull_meV_per_atom": 4, "magnetic_order": "none"}, "notes_on_the_results": {"notes": ["On their own k-mesh, these sums have 0.44 states per eV and atom at the Fermi level."]}, "run_times": {"this_property": ["r²SCAN single point with band energies, 7 runs (4 atoms, 7×7×7 k-mesh): from 6 s (bands at 35 k-points) to 18 s (bands at 320 k-points) on 4 vCPUs (AMD EPYC), summing to 90 s.", "BoltzTraP2, band interpolation and Boltzmann transport, 4 runs (4 atoms, 4 bands): from 7 s (165 irreducible k-points) to 11 s (72 irreducible k-points) on 4 vCPUs (AMD EPYC), summing to 36 s.", "Together these used 8.4 vCPU-minutes."]}}